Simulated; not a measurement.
{"formula": "V5Ga", "space_group": "Cmmm", "property": "orbital make-up of the electronic states", "method": {"name": "r²SCAN, with Löwdin's projections of the states", "program": "our DFT code", "known_error": "In our tests on 61 crystals, our DFT code and VASP agreed within 0.05 eV on a centre and 1 point on a share nine times in ten, but another choice of orbitals often changes a share by 10 to 60% of itself, and typically moves a centre by 0.1 eV, or by 0.3 for an early metal's d and 0.7 for a metal's p."}, "notes": ["Our DFT code projects the states on free atoms' orbitals, made orthogonal by Löwdin's method, and our own script averages over energy, so counts and shares are approximate.", "A shell's centre is the mean energy of the middle 80% of its filled states, over all its element's atoms, and its marks are the means around their 10% and 90% points. Its count includes its share of the bonds, so a formally empty shell has one too.", "Energies are from the Fermi level, and states are counted down to −17 eV. A shell may have gaps between its marks, so its centre is a mean and needn't be a level. Weight in a distant band can pull a mark far out, and the centre too.", "Densities of states are of both spins, and are converged to about 5%, except beside narrow peaks and in dips. Those at the Fermi level are averaged over about 0.1 eV, so beside a steep edge they take in its tail.", "The rest of the states lies in shells that aren't named, such as most elements' outer s, or in no orbital, as between the atoms. Most metals' empty p shells aren't projected on, so their neighbours' counts and shares take in part of that weight.", "The remaining notes are on the crystal's structure and ground state.", "r²SCAN can give a metal moments that are too large, or that the real one lacks, and can choose the wrong order."], "values": {"filled_shells": {"V 3d": {"electrons_per_atom": 3.9, "centre_eV": -1.64, "lower_mark_eV": -3.2, "upper_mark_eV": -0.5}, "Ga 4s": {"electrons_per_atom": 1.2, "centre_eV": -7.14, "lower_mark_eV": -8.8, "upper_mark_eV": -3.7}, "Ga 4p": {"electrons_per_atom": 2.7, "centre_eV": -2.94, "lower_mark_eV": -5.7, "upper_mark_eV": -0.8}}, "states_at_the_fermi_level_per_eV_per_atom": 0.8, "mean_states_per_eV_per_atom_in_ranges_from_the_fermi_level": {"−1.5 to 0 eV": 1.25, "−0.3 to 0 eV": 0.78, "0 to 0.3 eV": 0.89, "0 to 1.5 eV": 0.92}, "shares_at_the_fermi_level_percent": {"V 3d": 91, "Ga 4p": 2, "the rest": 6}, "states_at_the_fermi_level_per_eV_per_atom_of_its_element": {"V 3d": 0.87, "Ga 4s": 0.013, "Ga 4p": 0.11}}, "structure": {"cell": {"a": 4.26, "b": 12.501, "c": 3.088}, "sites": [["V", "2a", 0, 0, 0], ["V", "4i", 0, 0.3246, 0], ["V", "4j", 0, 0.1624, 0.5], ["Ga", "2c", 0.5, 0, 0.5]], "relaxed_in": "r²SCAN", "starting_structure": "a calculated one from the Alexandria database"}, "ground_state": {"method": "r²SCAN", "program": "our DFT code", "energy_above_hull_meV_per_atom": 25, "magnetic_order": "antiferromagnetic"}, "notes_on_the_results": {"notes": ["Within 1.5 eV of the Fermi level the density of states, per eV and atom and averaged over about 0.1 eV, is highest (1.79) at −1.20 eV. It stays above half of that from −2.18 to −0.48 eV, which reaches beyond those 1.5 eV. Within 1.5 eV of the Fermi level it is lowest (0.70) at −0.30 eV."]}, "run_times": {"this_property": ["Our DFT code, r²SCAN single point with density of states (12 atoms, 9×9×9 k-mesh, 16×16×16 k-mesh for the density of states, spin-polarised): 78 s on 16 vCPUs (AMD EPYC)."]}}